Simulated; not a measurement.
{"formula": "VF4", "space_group": "P2_1/c", "property": "magnetic ground state among collinear orders", "method": {"name": "r²SCAN+U+rVV10 (U = 1 eV on V)", "program": "dft", "known_error": "On oxides and halides with a U in our tests, it told rightly whether a magnet has a net moment or is an antiferromagnet in 158 of 184, missed measured ordered moments by 0.3 μB on average, and gave an order to 10 of 11 that really have none."}, "notes": ["The moments are spins alone, and a site's is that within a sphere whose radius is about 0.4 of its atom's shortest bond.", "A label such as F2 counts that element's sites, in the structure's order.", "In our tests on five chlorides and bromides, the gap in r²SCAN with a U was up to 1.5 eV too narrow. We have tested no fluoride, whose gap may be several eV too narrow.", "A U can give moments to a compound with one d electron that really has none, as it does the metal SrVO₃, and VO₂, whose ions really pair."], "caution": "Some of these results are doubtful; see the notes after them.", "values": {"magnetic_order": "antiferromagnetic", "kind_of_order_is_decided_in_this_method": true, "net_moment_μB_per_formula_unit": 0.0, "site_moments_μB": {"V": [0.75, -0.75], "F2": [0.04, -0.04]}, "list_of_orders": [{"order": "spins opposed in all of the V–V pairs at 3.62 Å, none at 4.92 Å and 1/3 at 5.21 Å", "energy_meV_per_magnetic_atom": -5.1}, {"order": "the ground state's order (spins opposed in all of the V–V pairs at 3.62 Å, none at 4.92 Å and 2/3 at 5.21 Å)", "energy_meV_per_magnetic_atom": -5.1}, {"order": "spins opposed in half of the V–V pairs at 3.62 Å, none at 4.92 Å and 1/3 at 5.21 Å", "energy_meV_per_magnetic_atom": -2.6}, {"order": "spins opposed in half of the V–V pairs at 3.62 Å, none at 4.92 Å and 2/3 at 5.21 Å", "energy_meV_per_magnetic_atom": -2.6}, {"order": "parallel spins", "energy_meV_per_magnetic_atom": 0}]}, "structure": {"cell": {"a": 5.205, "b": 4.931, "c": 5.333, "beta": 118.09}, "sites": [["V", "2a", 0, 0, 0], ["F", "4e", 0.1056, 0.1878, 0.3516], ["F", "4e", 0.3503, 0.6253, 0.6355]], "relaxed_in": "r²SCAN+U+rVV10 (U = 1 eV on V)", "starting_structure": "a measured one from the Crystallography Open Database"}, "ground_state": {"method": "r²SCAN+U+rVV10", "program": "dft", "energy_above_hull_meV_per_atom": 0}, "notes_on_the_results": {"notes": ["By their coarse meshes of k-points, the list's energies can be several meV off.", "Its volume ends 6% smaller than in the measured structure from which it began. The calculation leaves out thermal and zero-point expansion.", "Spins are opposed in all of the V–V pairs at 3.63 Å and in none at 4.93 Å. The spins form alternating (010) layers, 2.5 Å apart. The pairs that F bridges at over 140° are V–F–V at 3.63 Å (141°), all opposed.", "This is the lowest state found from 11 collinear starts. The list's distances and energies, per V, are from rougher runs with fewer k-points, on the structure relaxed from parallel spins. With the two compared states relaxed and with the full k-points, this state lies 5.7 meV per V below parallel spins. The list leaves out further states, from −2.6 up.", "The electrons with a U may settle in several states, and this is the lowest that a search found in this cell."]}}